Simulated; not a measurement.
{"formula": "Na6WP4", "space_group": "P6_3mc", "property": "refractive index and optical absorption", "method": {"name": "r²SCAN by independent particles, moved to HSE06's gap, without excitons, local fields, phonons or spin–orbit coupling", "program": "dft", "known_error": "In our tests on 54 crystals with direct gaps over 1.2 eV, it missed the refractive index measured below the gap by 3% on average, while Abbe numbers were about a quarter too high, and absorption near the edge was often only half the measured."}, "notes": ["If p, d or f levels of W form a band edge, spin–orbit coupling mixes them, which can brighten a weak or forbidden transition, though not one that parity forbids.", "The onsets share the error of HSE06's gap. In our tests on 150 semiconductors to which it gave 1 to 4 eV, HSE06 missed the measured gap by 0.3 eV on average, and was up to about 1 eV too narrow in ionic ones.", "Coordinates of k are in the reciprocal axes of the conventional cell.", "The remaining notes are on the crystal's structure and ground state.", "The gap in r²SCAN is typically 20 to 30% too narrow, by our tests."], "values": {"refractive_index_at_long_wavelengths": 2.64, "electronic_permittivity": 7.0, "refractive_index_at_589_nm": 4.12, "refractive_index_at_589_nm_by_polarisation": {"across c": 3.79, "along c": 4.74}, "birefringence_at_long_wavelengths": 0.043, "birefringence_at_589_nm": 0.951, "abbe_number": null, "onset_of_direct_absorption_at_1_per_μm_eV": 1.92, "onset_above_band_gap_eV": 0.04, "onset_of_direct_absorption_at_10_per_μm_eV": 2.07, "direct_absorption_at_589_nm_per_μm": 16, "efficiency_of_an_ideal_solar_cell_0.5_μm_thick_by_direct_absorption_percent": 23.9}, "structure": {"cell": {"a": 9.117, "c": 7.142}, "sites": [["Na", "6c", 0.1477, 0.8523, 0], ["Na", "6c", 0.4676, 0.5324, 0.3228], ["W", "2b", "1/3", "2/3", 0.7107], ["P", "2b", "1/3", "2/3", 0.0329], ["P", "6c", 0.1946, 0.8054, 0.6083]], "relaxed_in": "r²SCAN", "starting_structure": "a calculated one from the Materials Project"}, "ground_state": {"method": "r²SCAN", "program": "dft", "energy_above_hull_meV_per_atom": 0, "magnetic_order": "none"}, "notes_on_the_results": {"notes": ["Every transition is moved up by 0.36 eV, which makes the least direct gap 1.91 eV, as in HSE06. The band gap in HSE06 is 1.88 eV, and without phonons nothing is absorbed between the two.", "The transition across r²SCAN's least direct gap, at a point near k = (0.49, 0, 0.41), is weak: its Kane energy 2|p|²/m is 0.19 eV, as a mean over polarisations (0.28 across c and 0.00 along c). That is summed over the 2 transitions within about 0.03 eV of the lowest. The first transition at that point whose mean Kane energy is 1 eV or more lies 1.44 eV higher.", "The polarisations' onsets lie close together: their spread, from where one reaches 1 per μm to where all do, is 0.03 eV.", "Up to 9 eV, the mean ε₂, smoothed, has 5 peaks, of which the lowest in energy and the most prominent are 11 at 2.3 eV, 7.0 at 3.6 eV, 6.6 at 4.5 eV and 6.8 at 5.5 eV.", "Light of 589 nm lies above the direct gap, so the index there is the real part of a complex one, which we haven't tested and which can change fast with the wavelength. The mean index doesn't rise from 656 nm to 486, where it is 3.50 and 2.43, so it has no Abbe number.", "Sunlight (AM1.5G) offers 17.6 mA/cm² above the band gap of 1.88 eV, of which a film 500 nm thick on a mirror, with no reflection at its front, absorbs 16.5. With only the radiative loss of a perfect absorber with that gap, a film's efficiency would be 23.9%.", "Spin–orbit coupling, which is left out, narrows the band gap by 0.08 eV, but hardly changes the least direct one."]}, "run_times": {"this_property": ["HSE06 single point with band energies (22 atoms, 36 k-points, bands at 4 k-points): 64 s on 16 vCPUs (AMD EPYC).", "r²SCAN single point with independent-particle optics, 2 runs (22 atoms, 36 k-points): 41 s (1 k-point for the optics, 48 empty bands) and 13 min (105 empty bands) on 4 vCPUs (AMD EPYC).", "Together these used 70 vCPU-minutes."]}}